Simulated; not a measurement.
{"fragment": "Al(dmap)(CH3)2", "formula": "AlC7H18NO", "abbreviations": {"dmap": "1-dimethylamino-2-propoxide, C5H12NO"}, "face": "NiAl(110)", "about": "Part of a network of reactions for the thermal atomic layer deposition of NiAl on itself. The slab was cut from the crystal at rev-vdW-DF2's lattice (a = 2.881 Å), and is 6.2 Å thick, with its lowest 50% of atoms held and Al and Ni outermost. In rev-vdW-DF2 it had the lowest surface energy of 8 endings of 5 low-index faces that aren't polar, each in its smallest cell, at chemical potentials midway between those of the film's equilibria with its two neighbouring solids. In rev-vdW-DF2's tests of this slab with Cl, CO and an adatom, a finer k-mesh than the energies' moved an energy of adsorption by up to 0.02 eV (1.2%), a wider cell (where the site was the same) by 0.01 eV (1.1%), and more held layers by 0.04 eV (2.9%), where the percentages are of those energies' mean size.", "method": "Plane-wave PAW DFT. rev-vdW-DF2 made the structures and vibrations, from starts that learned potentials proposed, and r²SCAN+rVV10, optB88-vdW and RPBE are single points on those structures. optB88-vdW is close kin to rev-vdW-DF2, so their agreement shows little, and RPBE has no dispersion, so it binds large fragments too weakly. A star marks what is adsorbed. Each fragment is alone in its cell on a clean face, where a film that grows is crowded and rough. Energies are electronic, with no zero-point energy unless they say so. The slab is Al56Ni56, with its lowest 56 atoms held, in a cell of 1.64 nm² by 25 Å, with a dipole correction. Its k-mesh is 2×2 shifted for structures and 3×3 for energies, which are extrapolated from a Gaussian smearing of 0.2 eV. Each energy had a search for lower electronic states. rev-vdW-DF2's also tested for a magnet, and the other methods have spin only where it found one. Free molecules and solids were relaxed in rev-vdW-DF2 too, in cells and meshes of their own, and each method has one cutoff for them and the slab. Atoms count as bonded within 1.22 times the sum of their covalent radii plus 0.1 Å, and hollows of different stacking aren't told apart. Wavenumbers are with the slab held still, so by the reduced mass the stretch of a bond to one of its atoms is too low, by up to about half where that atom is much the lighter.", "search": "The learned potential PET-MAD relaxed 112 starts, which were made by docking it at random sites. It then tried 96 changes to the lowest. Another learned potential relaxed 144 more starts. DFT relaxed 5 of the proposed structures. Its state came from none of those searches' starts, but from a second search or a saddle's descent.", "known_errors": ["Against 9 binding energies of H, O and small molecules on Ru, Rh and Ir, derived from measurements, the mean absolute error was 0.33 eV (29% of the mean size) in rev-vdW-DF2, 0.49 (43%) in r²SCAN+rVV10, 0.33 (29%) in optB88-vdW and 0.29 (25%) in RPBE. In rev-vdW-DF2, all of them were too strong. RPBE's error is mostly that of NH₃ and two alkanes, which it binds too weakly or not at all. In rev-vdW-DF2, 7 differences between them of over 0.2 eV (0.61 on average) were 25% off, and 100% had the right sign. So rev-vdW-DF2 missed our pass mark (0.2 eV and 25%, with differences under 50% off and 85% right in sign). Trends between faces are barely tested. No measured case had a halogen, a precursor or a large ligand, or was on Mo or a compound.", "In all 26 whole reactions that were checked against tabulated enthalpies (of metal halides, carbonyls and RuO₄), all four methods put the way from the gaseous precursor to the film too far uphill, by a mean 1.6 to 1.9 eV a molecule (47% to 57% of the mean size). Their spread doesn't show this error, and how it's shared among the steps is unknown.", "A random 75 early fragments were searched again, about three times as hard and from another seed. In rev-vdW-DF2 that found a state over 0.1 eV lower (3% of a mean formation energy) in 6 of them, by at most 0.8 eV. The larger ones among them had had about 50 to 65 starts on PET-MAD, where later ones have 112."], "first_starts_that_became_something_else_on_PET-MAD": {"Al(dmap)(CH3)* + CH3*": 20, "Al(dmap)* + 2 CH3*": 1}, "adsorption_energy_eV": {"reaction": "Al(dmap)(CH3)2(g) → Al(dmap)(CH3)2*", "rev-vdW-DF2": -1.43, "r²SCAN+rVV10": -1.53, "optB88-vdW": -1.56, "RPBE": 0.23, "range": "1.79 eV, 151% of their mean size (0.13 eV without RPBE)", "signs": "differ, but only by RPBE's"}, "formation_energy_eV": {"reaction": "Al(solid) + 7 CH4(g) + H2O(g) + NH3(g) → Al(dmap)(CH3)2* + 7.5 H2(g)", "rev-vdW-DF2": 2.78, "r²SCAN+rVV10": 3.25, "optB88-vdW": 2.34, "RPBE": 6.03, "range": "3.69 eV, 103% of their mean size (0.91 eV without RPBE)", "signs": "agree"}, "desorption": {"about": "Whole, by detailed balance with an ideal gas, assuming that every collision sticks with no barrier, on 15 sites a nm². It may react sooner. The adsorbate's atoms vibrate harmonically on a rigid slab, with imaginary modes and those under 50 cm⁻¹ raised to that, which understates the entropy of what is loosely bound.", "°C": [200, 300, 400], "rev-vdW-DF2_zero_point_change_on_adsorbing_eV": -0.0, "free_energy_of_adsorption_at_10_Pa_eV": {"rev-vdW-DF2": [0.0, 0.29, 0.58], "r²SCAN+rVV10": [-0.11, 0.18, 0.47], "optB88-vdW": [-0.13, 0.16, 0.44]}, "log10_rate_constant_per_s": {"rev-vdW-DF2": [3.8, 6.3, 8.0], "r²SCAN+rVV10": [2.7, 5.4, 7.3], "optB88-vdW": [2.4, 5.1, 7.0], "range": [1.4, 1.2, 1.0]}, "unbound_at_this_structure_or_too_weakly_bound_for_a_rate_in": ["RPBE"]}, "in_rev-vdW-DF2": {"bonded": "Al to 2 Al and 1 Ni; O to 1 Al; N to 1 Al", "bonds_to_the_slab_Å": {"Al1–Ni(s)": [2.58], "Al1–Al(s)": [2.92, 3.17], "O16–Al(s)": [1.87], "N20–Al(s)": [2.26]}, "own_bonds_Å": {"Al1–C2": 1.98, "Al1–C6": 1.99, "C10–C14": 1.52, "Al1–O16": 1.9, "C14–O16": 1.45, "C14–C17": 1.54, "C17–N20": 1.5, "N20–C21": 1.48, "N20–C25": 1.48}, "bader_charge_e": -0.32, "bader_charges_e": {"Al1": 2.2, "C2": -0.69, "C6": -0.7, "C10": 0.03, "C14": 0.46, "O16": -1.44, "C17": 0.27, "N20": -1.07, "C21": 0.28, "C25": 0.28}, "work_function_eV": {"clean": 4.87, "with_it": 4.13}, "d_band_centre_of_the_bonded_atoms_when_clean_eV": -1.54, "largest_move_of_a_slab_atom_Å": 0.33, "wavenumbers_cm-1": "28 65 72 79 96 106 118 130 143 152 157 164 178 205 214 235 243 259 282 314 327 387 408 442 478 489 551 562 569 597 639 663 695 809 852 885 911 968 1002 1026 1074 1086 1114 1142 1156 1162 1171 1214 1258 1298 1336 1358 1367 1386 1388 1393 1395 1402 1407 1416 1424 1430 1435 1441 1446 1453 2790 2887 2892 2907 2907 2911 2941 2944 2961 2975 2984 2990 2990 2994 3009 3020 3025 3026", "poses_and_their_eV_above_it_on_the_structures_mesh": [["Al to 2 Al and 1 Ni; O to 1 Al; N to 1 Al", 0.0], ["O to 1 Al", 0.11], ["O to 1 Al", 0.15]], "structure_Å": "Al1 0.00 0.00 2.33; C2 -1.58 0.61 3.36; H3 -2.51 0.13 3.01; H4 -1.73 1.70 3.26; H5 -1.46 0.39 4.43; C6 1.74 0.27 3.25; H7 1.66 -0.12 4.28; H8 1.98 1.34 3.33; H9 2.63 -0.22 2.80; C10 -0.76 -2.98 3.99; H11 -0.37 -2.17 4.64; H12 -1.81 -2.76 3.76; H13 -0.71 -3.92 4.56; C14 0.05 -3.08 2.71; H15 -0.38 -3.88 2.07; O16 -0.12 -1.86 1.95; C17 1.54 -3.39 2.94; H18 1.80 -3.24 4.01; H19 2.15 -2.70 2.34; N20 1.98 -4.78 2.56; C21 1.13 -5.82 3.19; H22 0.10 -5.75 2.82; H23 1.53 -6.81 2.91; H24 1.15 -5.72 4.29; C25 3.36 -4.96 3.07; H26 4.01 -4.15 2.69; H27 3.76 -5.92 2.73; H28 3.36 -4.92 4.17; Al(s) 2.10 -0.14 -0.04; Al(s) -0.25 -1.85 0.08; Ni(s) -0.25 0.67 -0.15; Al(s) 2.06 -5.09 0.32"}, "run_times": ["a search for a fragment's poses with the learned potential PET-MAD (140 atoms): 1,595 s on 16 vCPUs (AMD EPYC).", "relaxations with a learned potential, and not DFT (140 atoms): 45 s on one shared H100.", "rev-vdW-DF2 relaxation of a slab, 6 runs (112 to 140 atoms): 39 to 585 s each on 16 vCPUs (AMD EPYC).", "rev-vdW-DF2 single point on a slab, with a search for lower electronic states, 3 runs (112 to 140 atoms): 30 to 590 s each on 16 vCPUs (AMD EPYC, Intel Xeon).", "r²SCAN+rVV10 single point on a slab, with a search for lower electronic states, 2 runs (112 to 140 atoms): 181 to 282 s each on 16 vCPUs (AMD EPYC).", "optB88-vdW single point on a slab, with a search for lower electronic states, 2 runs (112 to 140 atoms): 49 to 72 s each on 16 vCPUs (AMD EPYC).", "RPBE single point on a slab, with a search for lower electronic states, 2 runs (112 to 140 atoms): 39 to 61 s each on 16 vCPUs (AMD EPYC).", "rev-vdW-DF2 force constants of an adsorbate by finite differences in the DFT code, 5 runs (140 atoms): 872 to 2,800 s each on 16 vCPUs (AMD EPYC, Intel Xeon)."]}